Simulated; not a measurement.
{"formula": "C12H18Cl2N2O2", "space_group": "P-1", "property": "effective masses", "method": {"name": "r²SCAN+rVV10 without spin–orbit coupling or phonons, as the bare bands' conductivity masses, averaged over each edge's carriers at 300 K", "program": "The DFT code and BoltzTraP2 26.3.1"}, "notes": ["A carrier's mass is the harmonic mean over directions.", "The distance to the next band is the least at one k-point, among the states within 0.1 eV of the edge.", "A density-of-states mass gives the effective density of states at 300 K, and can lie under the conductivity mass where a band isn't parabolic.", "Values are capped at 50 mₑ. A heavier mass is only rough, and the interpolation's noise can make it far too light.", "Coordinates of k are in the reciprocal axes of the conventional cell.", "The remaining notes are on the crystal's structure and ground state.", "In a crystal of molecules, the gap in r²SCAN+rVV10 was typically 35 to 45% narrower than by G₀W₀ in our tests."], "values": {"electron_mass_mₑ": 3.7, "electron_masses_by_direction_mₑ": {"along [101]": 1.6, "at 19° from a": 6.3, "normal to the ac plane": 34}, "electron_density_of_states_mass_mₑ": 5.5, "effective_density_of_conduction_states_at_300_K_per_cm3": 3.2e+20, "conduction_bottom_at": "zone-boundary point k = (0, 0.5, 0)", "distance_to_the_next_conduction_band_eV": 0.25, "hole_mass_mₑ": 20, "hole_masses_by_direction_mₑ": {"at 18° from the normal to the ab plane": 12, "at 14° from [110]": 20, "at 21° from [1−10]": "over 50"}, "hole_density_of_states_mass_mₑ": 14, "effective_density_of_valence_states_at_300_K_per_cm3": 1.3e+21, "valence_top_at": "zone-boundary point k = (0, 0.5, −0.5)", "distance_to_the_next_valence_band_eV": 0.0}, "structure": {"cell": {"a": 5.317, "b": 7.073, "c": 9.62, "alpha": 105.28, "beta": 101.75, "gamma": 97.45}, "sites": [["C", "2i", 0.0138, 0.3995, 0.4512], ["C", "2i", 0.1323, 0.6013, 0.8051], ["C", "2i", 0.3149, 0.6576, 0.9398], ["C", "2i", 0.3896, 0.1717, 0.1653], ["C", "2i", 0.4204, 0.7714, 0.7024], ["C", "2i", 0.4421, 0.2281, 0.0447], ["H", "2i", 0.0112, 0.7178, 0.4962], ["H", "2i", 0.0609, 0.4902, 0.2176], ["H", "2i", 0.1679, 0.1223, 0.6862], ["H", "2i", 0.1269, 0.8814, 0.3138], ["H", "2i", 0.2051, 0.4101, 0.4264], ["H", "2i", 0.2049, 0.0812, 0.1593], ["H", "2i", 0.2695, 0.6151, 0.0335], ["H", "2i", 0.2966, 0.1821, 0.9388], ["H", "2i", 0.4463, 0.812, 0.6042], ["O", "2i", 0.0202, 0.0542, 0.7121], ["N", "2i", 0.1873, 0.66, 0.6904], ["Cl", "2i", 0.462, 0.7299, 0.3341]], "relaxed_in": "r²SCAN+rVV10", "starting_structure": "a measured one from the Crystallography Open Database"}, "ground_state": {"method": "r²SCAN+rVV10", "program": "dft", "energy_above_hull_meV_per_atom": 183, "magnetic_order": "none"}, "notes_on_the_results": {"notes": ["Holes, whose edge lies at the zone-boundary point k = (0, 0.5, −0.5): 12.1 mₑ at 18° from the normal to the ab plane, 19.9 at 14° from [110] and 58 at 21° from [1−10], with a harmonic mean of 20.0. Their density-of-states mass, with all bands and valleys, is 13.6 mₑ. At the edge's own wavevector, the next band lies 0.15 eV lower. Among the states within 0.1 eV of the edge, that vertical distance falls to zero.", "The remaining notes are on the crystal's structure and ground state.", "Its volume ends 7% smaller than in the measured structure from which it began. The calculation leaves out thermal and zero-point expansion."], "on_the_method": {"known_error": "We have no test on crystals of molecules or on bands as narrow as its electrons' and holes', whose masses depend strongly on the functional, and whose real carriers often hop as small polarons."}}, "run_times": {"this_property": ["r²SCAN+rVV10 single point with band energies, 6 runs (36 atoms, 30 k-points): from 5 s (bands at 1 k-point) to 27 s (bands at 320 k-points) on 16 vCPUs (AMD EPYC), summing to 91 s.", "BoltzTraP2, band interpolation and Boltzmann transport (36 atoms, 8 bands, 597 irreducible k-points): 9 s on 4 vCPUs (AMD EPYC).", "Together these used 25 vCPU-minutes."]}}